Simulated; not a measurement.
{"formula": "MgBeSn2As4", "space_group": "I-4", "property": "point defect", "of": {"defect": "Sn vacancy", "site": ["Sn", "2d", 0, 0.5, 0.75]}, "method": {"name": "HSE06 supercell at one k-point, with the atoms held where r²SCAN+rVV10 left them after a search in PBEsol, and corrected for its size", "program": "VASP 6.6.1, with our DFT code for the band gap and the permittivities, our DFT code for the step to the valence-band top, and pydefect 0.10.1 for the correction", "known_error": "This sort of defect wasn't checked systematically, but donors' levels deeper than 0.1 eV were 0.3 eV from measured ones on average, and anion vacancies' 0.5 eV. Any check of this hybrid's levels against measurement, here or in the notes, used r²SCAN's step from the supercell's highest filled level to the valence-band top. None was repeated with the hybrid's own step, which is used here. That step is calculated in our DFT code, and is taken to be the same in VASP."}, "notes": ["Charges from +2 to −4 were calculated, in a supercell of 48 atoms whose images lie 10.9 Å apart. There, at one mean-value k-point, away from Γ, VASP relaxed 39 defect structures with PBEsol, and then, with r²SCAN+rVV10, the best at each charge that the defect held. A relaxation stops, often at its first step in the second functional, once it is predicted to gain under 4 meV more in the first or 8 meV in the second, and that gain is counted. One that runs out of steps may have up to 50 meV left. The size correction (after Kumagai and Oba) uses a static permittivity of 13.0 to 13.3 by axis. Of two sites it is on the one that is lowest at a charge of −4, by 0.39 eV in PBEsol. Its other charges were started only there, and on another site its levels may differ.", "At a charge of −2 or above, the vacancy's holes can bond the anions around it in many ways. So further starting structures brought those anions together, or moved one towards the empty site. The most promising new structures, if any, were also relaxed in r²SCAN+rVV10, and count where it finds them clearly lower. A still lower one isn't ruled out.", "The remaining notes are on the crystal's structure and ground state.", "With spin–orbit coupling a gap in r²SCAN+rVV10 is usually too narrow, so it needn't be nearer the real one than the gap without."], "caution": "Some of these results are doubtful; see the notes after them.", "values": {"host_band_gap_eV": 1.27, "stable_charges": [0], "further_charges_may_be_stable": true, "transition_levels": []}, "structure": {"cell": {"a": 5.787, "c": 11.729}, "sites": [["Mg", "2a", 0, 0, 0], ["Be", "2c", 0, 0.5, 0.25], ["Sn", "2b", 0, 0, 0.5], ["Sn", "2d", 0, 0.5, 0.75], ["As", "8g", 0.2217, 0.273, 0.1341]], "relaxed_in": "r²SCAN+rVV10", "starting_structure": "a calculated one from the Open Quantum Materials Database"}, "ground_state": {"method": "r²SCAN+rVV10", "program": "our DFT code", "energy_above_hull_meV_per_atom": 23, "magnetic_order": "none"}, "notes_on_the_results": {"notes": ["VASP then ran HSE06 on five of the defect's structures and on the perfect cell, with the atoms held. Those are the states that were stable in r²SCAN or might become so, and the hybrid hasn't tested any other charge. The valence-band top is the perfect cell's highest level, moved by HSE06's own step from its k-point to the true top, and the gap of 1.3 eV is HSE06's by our DFT code. These values leave out spin–orbit coupling, which narrows the ground state's gap by 0.10 eV. The step from the perfect cell's highest filled level to the valence-band top is 0.43 eV, by two HSE06 runs in our DFT code on r²SCAN+rVV10's structures: the perfect supercell at its one k-point, and the crystal's own cell on a k-mesh. Having only one k-point shifts that level, usually downwards through the exact exchange, and counting the step from it cancels that error.", "A hybrid can put a charge's structures and spins in another order than r²SCAN+rVV10 does, and tends to favour bonds between anions. So any other one that r²SCAN+rVV10 had relaxed was to be repeated too, if by r²SCAN+rVV10's differences of energy it would come within 0.2 eV of being stable in HSE06, within 0.5 eV at a charge that HSE06 hadn't yet run, or within 0.8 eV where it has more such bonds than r²SCAN+rVV10's choice. None came so near.", "The defect is neutral at every Fermi level, with no level found in the gap. No positive state was found to be stable in the gap (though the crossing (+2/0) lies only 0.04 eV inside the valence band).", "Counting from the valence-band top, the study from r²SCAN+rVV10's energies, in the same gap, has no level in the gap.", "At a charge of 0, one As atom nearby moves 2.6 Å, into the empty site, and then has 3 As at 2.48 to 2.53 Å.", "At a charge of 0 it has in effect become As on Sn's site beside a vacancy of As. No barrier to that change was calculated, so a plain vacancy may persist, with other levels. Only the nearest neighbours are listed, so longer bonds may be left out.", "The study in r²SCAN has these doubts, which the hybrid hasn't tested. With the Fermi level at the conduction-band bottom, Mg on Sn's site and a distant vacancy of Mg together cost 1.4 eV less, so there this vacancy may turn into such a pair.", "Separate calculations, on this crystal or similar ones, suggest that, at a charge of −2, −3 or −4, the vacancy may have a lower structure than this search found, in which an atom of another element has left its own site for the empty one. So the values that this is estimated to change most aren't given, and others may be off by some tenths of an eV. The other values and notes are for the structures that were found, which may persist behind a barrier that wasn't calculated.", "The remaining notes are on the crystal's structure and ground state.", "At its size, the gap in r²SCAN+rVV10 is typically 20 to 40% too narrow, by our tests, and can be under half the real one."]}, "run_times": {"this_property": ["Our DFT code, r²SCAN single point, 2 runs (8 atoms): 7 s (200 k-points) and 8 s (4×4×4 k-mesh) on 4 vCPUs.", "Our DFT code, r²SCAN single point with band energies, 2 runs (8 atoms, 128 k-points): 10 s (bands at 8 k-points) and 16 s (bands at 97 k-points) on 4 vCPUs.", "Our DFT code, HSE06 single point with band energies (8 atoms, 75 k-points, bands at 2 k-points): 49 s on 16 vCPUs (AMD EPYC).", "Our DFT code, r²SCAN single point with band energies (8 atoms, 5×5×5 k-mesh, bands at 4 k-points): 8 s on 4 vCPUs (Intel Xeon 6975P-C).", "Our DFT code, r²SCAN DFPT Γ-point phonons, permittivity and Born charges with their ground state (8 atoms, 128 k-points, 9×9×9 k-mesh for the density and further k-points of its own for the field's response): 9.2 min on 4 vCPUs (Intel Xeon Platinum 8259CL).", "pydefect, finite-size charge corrections, 40 runs: 2 to 4 s each on 4 vCPUs, summing to 94 s.", "Our DFT code, HSE06 single point of the perfect supercell for the step to the valence-band top (48 atoms, 1 k-point): 26 s on 16 vCPUs (Intel Xeon).", "Our DFT code, HSE06 single point with band edges for the step to the valence-band top (8 atoms, 125 k-points): 23 s on 16 vCPUs (Intel Xeon).", "Its runs, timed or not, include those on the perfect crystal, and the semilocal search for the defect's structures."]}}